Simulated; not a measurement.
{"formula": "C12H19BiCl2N2", "space_group": "P-1", "property": "relaxed structure and formation energy", "method": {"name": "r²SCAN+rVV10", "program": "dft", "known_error": "On molecular and organic crystals with hydrogen in our tests, none with a Hubbard U, it put 14 formation energies 0.1 eV per atom below their measured enthalpies, and made volumes 5% too small, on average. Its competing phases and elements may have used any of our builds. Put on one zero, their energies agreed within 0.13 meV per atom in nine of ten, but about one magnetic run in fifty ended in another state."}, "notes": ["The values with spin–orbit coupling rest on a further run, with no atom moved. All the others leave it out.", "The hull is built from a list of measured and predicted phases of these elements, in the same method. Most of those were relaxed by a learned potential and then loosely by DFT, which in a few left the potential's cell as it was.", "Without spin–orbit coupling, which lowers free atoms of Tl, Pb, Bi and Po, the cohesive energy is too high.", "The formation energy leaves out zero-point energy, which matters with so much hydrogen.", "The cohesive energy is relative to free atoms, and not to free molecules.", "An organic compound can lie far above the hull and still keep, since its bonds change only over high barriers.", "The groups are judged by their atoms' distances, and leave out bonds to metals.", "A label such as N1 counts that element's sites, in the structure's order.", "Our list of phases has no other structure of this formula, so none was compared.", "Without spin–orbit coupling, the gap in r²SCAN+rVV10 of a compound of Pb, Bi or Po can be far wider than the real one, as it is in PbTe and Bi₂Te₃.", "With spin–orbit coupling a gap in r²SCAN+rVV10 is usually too narrow, so it needn't be nearer the real one than the gap without."], "structure": {"cell": {"a": 8.143, "b": 10.122, "c": 10.248, "alpha": 66.32, "beta": 75.54, "gamma": 82.54}, "sites": [["N", "2i", 0.2095, 0.2253, 0.4335], ["N", "2i", 0.2822, 0.3389, 0.8356], ["H", "2i", 0.0069, 0.1466, 0.393], ["H", "2i", 0.032, 0.8396, 0.4331], ["H", "2i", 0.0327, 0.6819, 0.5922], ["H", "2i", 0.0614, 0.2295, 0.961], ["H", "2i", 0.0717, 0.4732, 0.8706], ["H", "2i", 0.2156, 0.441, 0.987], ["H", "2i", 0.2125, 0.9072, 0.0808], ["H", "2i", 0.2261, 0.3969, 0.2306], ["H", "2i", 0.2425, 0.7274, 0.9711], ["H", "2i", 0.2396, 0.1644, 0.0415], ["H", "2i", 0.2534, 0.0041, 0.4649], ["H", "2i", 0.2726, 0.8051, 0.7026], ["H", "2i", 0.2804, 0.2234, 0.2212], ["H", "2i", 0.2708, 0.5581, 0.7993], ["H", "2i", 0.4233, 0.3084, 0.2668], ["H", "2i", 0.4283, 0.0971, 0.4543], ["H", "2i", 0.4734, 0.577, 0.2475], ["H", "2i", 0.4848, 0.3074, 0.9415], ["H", "2i", 0.4785, 0.7655, 0.1957], ["C", "2i", 0.027, 0.2114, 0.4514], ["C", "2i", 0.1974, 0.2037, 0.938], ["C", "2i", 0.2052, 0.4603, 0.876], ["C", "2i", 0.2273, 0.943, 0.9635], ["C", "2i", 0.2262, 0.0896, 0.8751], ["C", "2i", 0.2435, 0.8412, 0.9011], ["C", "2i", 0.243, 0.1325, 0.7254], ["C", "2i", 0.2589, 0.8843, 0.7515], ["C", "2i", 0.2603, 0.031, 0.6628], ["C", "2i", 0.2897, 0.2928, 0.2782], ["C", "2i", 0.2921, 0.0829, 0.4993], ["C", "2i", 0.4648, 0.325, 0.8336], ["Bi", "2i", 0.2464, 0.3678, 0.5828], ["Cl", "2i", 0.0878, 0.6201, 0.2935], ["Cl", "2i", 0.4186, 0.683, 0.5144]], "relaxed_in": "r²SCAN+rVV10", "before_relaxation": {"source": "a measured one from the Crystallography Open Database", "space_group": "P-1", "cell": {"a": 8.294, "b": 10.3, "c": 10.343, "alpha": 66.99, "beta": 75.13, "gamma": 81.91}, "sites": [["N", "2i", 0.2056, 0.2244, 0.4411], ["N", "2i", 0.2884, 0.3402, 0.8338], ["H", "2i", 0.0078, 0.1598, 0.4077], ["H", "2i", 0.0212, 0.8382, 0.4372], ["H", "2i", 0.0282, 0.6964, 0.5691], ["H", "2i", 0.0836, 0.2314, 0.963], ["H", "2i", 0.0992, 0.479, 0.8637], ["H", "2i", 0.2175, 0.4441, 0.9704], ["H", "2i", 0.2171, 0.9247, 0.0592], ["H", "2i", 0.2219, 0.3765, 0.2441], ["H", "2i", 0.2377, 0.7582, 0.9581], ["H", "2i", 0.2448, 0.1733, 0.0242], ["H", "2i", 0.2464, 0.0158, 0.4794], ["H", "2i", 0.2637, 0.8256, 0.7136], ["H", "2i", 0.2751, 0.226, 0.2393], ["H", "2i", 0.2746, 0.5452, 0.8095], ["H", "2i", 0.3961, 0.3065, 0.2732], ["H", "2i", 0.4075, 0.0893, 0.4636], ["H", "2i", 0.4763, 0.595, 0.2385], ["H", "2i", 0.4851, 0.3069, 0.9248], ["H", "2i", 0.4855, 0.7582, 0.1938], ["C", "2i", 0.0253, 0.2113, 0.4625], ["C", "2i", 0.2021, 0.209, 0.9371], ["C", "2i", 0.2133, 0.4629, 0.8728], ["C", "2i", 0.2263, 0.9531, 0.9606], ["C", "2i", 0.2269, 0.0965, 0.8746], ["C", "2i", 0.2394, 0.8536, 0.8999], ["C", "2i", 0.2434, 0.1353, 0.7279], ["C", "2i", 0.2551, 0.8939, 0.7533], ["C", "2i", 0.2579, 0.0359, 0.6652], ["C", "2i", 0.2813, 0.289, 0.2858], ["C", "2i", 0.2883, 0.0842, 0.5042], ["C", "2i", 0.4687, 0.3219, 0.8314], ["Bi", "2i", 0.2479, 0.3631, 0.5875], ["Cl", "2i", 0.08, 0.6183, 0.2912], ["Cl", "2i", 0.4239, 0.6855, 0.5142]]}}, "values": {"formation_energy_eV_per_atom": -0.17, "energy_above_hull_meV_per_atom": 164, "cohesive_energy_eV_per_atom": 4.38, "band_gap_eV": 3.91, "gap_is_direct": false, "least_direct_gap_eV": 3.96, "density_g_per_cm3": 2.09, "volume_Å3_per_atom": 10.4, "magnetic_order": "none", "formation_energy_with_spin_orbit_eV_per_atom": -0.161, "band_gap_with_spin_orbit_eV": 3.63, "least_direct_gap_with_spin_orbit_eV": 3.63, "covalent_groups_of_non_metals_per_formula_unit": {"C12H19N2": 1}, "dimensions_of_bonding": 0, "is_polar": false, "nearest_neighbours_Å": {"H–C": 1.09, "C–C": 1.39, "N–C": 1.47, "C–Bi": 2.24, "H–Cl": 2.63}, "neighbours": {"N1 and N2": "3 C at 1.47 to 1.48 Å and 1 Bi at 2.57 to 2.58 Å", "H1, H2, H3, H4, H5, H6, H7, H8, H9, H10, H11, H12, H13, H14, H15, H16, H17, H18 and H19": "1 C at 1.09 to 1.10 Å", "C1, C3, C10 and C12": "3 H at 1.09 to 1.10 Å and 1 N at 1.47 Å", "C2 and C11": "2 H at 1.09 to 1.10 Å (107 to 108° apart), 1 N at 1.48 Å and 1 C at 1.50 Å (N–C–C 112°)", "C4, C6 and C8": "1 H at 1.09 Å and 2 C at 1.39 to 1.40 Å (C–C–C 120 to 121°)", "C5 and C9": "3 C at 1.39 to 1.50 Å", "C7": "2 C at 1.39 Å (121° apart) and 1 Bi at 2.24 Å", "Bi": "1 C at 2.24 Å, 2 N at 2.57 and 2.58 Å and 4 Cl (2 at 2.71 to 2.72 and 2 at 3.39 to 3.46 Å) [8 more C at 3.16 to 3.42 Å]", "Cl1": "1 H at 2.63 Å (bonded to another atom) and 1 Bi at 2.71 Å", "Cl2": "2 H at 2.66 and 2.69 Å (bonded to other atoms) and 2 Bi at 2.72 and 3.39 Å (Bi–Cl–Bi 102°)"}, "lowest_mixture_of_other_formulas": [{"formula": "CH4", "space_group": "I-43m", "share_of_atoms": 0.382, "formation_energy_eV_per_atom": -0.258, "structure_is_from": "the Materials Project"}, {"formula": "NH4Cl", "space_group": "P-43m", "share_of_atoms": 0.333, "formation_energy_eV_per_atom": -0.706, "structure_is_from": "the Materials Project"}, {"formula": "C", "share_of_atoms": 0.257}, {"formula": "Bi", "share_of_atoms": 0.028}], "energy_above_that_mixture_meV_per_atom": 164}, "measured": ["Measured at 297 K: a = 8.294 Å, b = 10.300 Å, c = 10.343 Å, α = 66.99°, β = 75.13° and γ = 81.91° (Soran et al., Organometallics, 2007; COD 4072955). The relaxed volume is 4.7% smaller. In the measured cell, the relaxed fractional coordinates put every atom but H within 0.13 Å of its measured place, and every H within 0.30 Å. A measured place of H is often rough, above all where it was found with X-rays, which hardly see H and put it too near the atom that it is bonded to."], "notes_on_the_results": {"notes": ["DFT reaches this structure both by itself and after a learned potential has taken the relaxation's first steps. No distortion of lower symmetry was looked for, except any that an order of spins or orbitals brings, so the crystal may be unstable against one.", "Through its 2 N and 4 Cl, Bi shares edges with 2 Bi. That count leaves out C.", "The strongest bonds, judged by their lengths, form separate C₁₂BiN₂H₁₉Cl₂ groups, and the shortest contact between those is H–H at 2.14 Å. Between atoms other than H it is Bi–Cl at 3.39 Å.", "The formation energy is relative to N₂ molecules, H₂ molecules, graphite, rhombohedral Bi and Cl₂ molecules.", "No moments survive from a start with parallel spins.", "The band gap is indirect, from the zone-boundary point k = (0, 0.5, 0) to the zone-boundary point k = (0, 0.5, 0.5). The least direct gap lies at a point near k = (0, 0.33, 0.5). Here k is in the reciprocal axes of the conventional cell."]}, "run_times": {"relaxation_and_ground_state": ["The learned potential PET-MAD, first guess at the structure, which DFT may not use (72 atoms): 72 s on 4 vCPUs (AMD EPYC).", "r²SCAN+rVV10 single point, 3 runs (72 atoms, 12 k-points): from 5 s to 20 s (spin-polarised) on 16 vCPUs (AMD EPYC), summing to 36 s.", "r²SCAN+rVV10 relaxation, 3 runs (72 atoms): from 19 s (8 k-points, 10 steps) to 37 s (60 k-points, 2 steps) on 16 vCPUs, summing to 83 s.", "r²SCAN+rVV10 single point with band energies, 2 runs (72 atoms, 12 k-points): 16 s (bands at 29 k-points) and 69 s (bands at 70 k-points) on 16 vCPUs.", "r²SCAN+rVV10+SOC single point with band energies, 2 runs (72 atoms, 12 k-points): 40 s (bands at 13 k-points) and 83 s (with a search for the band edges over many further k-points) on 16 vCPUs (Intel Xeon).", "Together these used 92 vCPU-minutes."]}}